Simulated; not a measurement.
{"formula": "Zr6GaSn", "space_group": "Pm-3", "property": "Mössbauer parameters", "of": {"nucleus": "119Sn"}, "method": {"name": "r²SCAN", "program": "dft", "known_error": "In our tests its isomer shifts missed 27 measured ones by 0.12 mm/s on average, and its splittings were typically a quarter off, and too large for tin(II)."}, "notes": ["The parameters are for atoms at rest. Velocities are for the γ ray of 23.87 keV.", "The hyperfine field rests on the calculated magnetic order, leaves out its orbital and dipolar parts, and isn't given as a value. At Sb in Pd₂MnSb it was 15% too large (Phys. Rev. C 13, OSTI 7362589).", "The isomer shift is against CaSnO₃ or SnO₂, from the density at the nucleus by a straight line that is fitted to the measured shifts of 27 sites. How well it ranks similar crystals hasn't been tested.", "The values leave out spin–orbit coupling."], "caution": "The crystal's structure or ground state is in some doubt; see the notes after the results.", "structure": {"cell": {"a": 5.57}, "sites": [["Zr", "6f", 0.2459, 0, 0.5], ["Ga", "1a", 0, 0, 0], ["Sn", "1b", 0.5, 0.5, 0.5]], "relaxed_in": "r²SCAN", "starting_structure": "a calculated one from the Alexandria database"}, "values": {"sites": {"Sn": {"isomer_shift_mm_per_s": 1.53, "quadrupole_splitting_mm_per_s": 0, "contact_hyperfine_field_T": null}}}, "ground_state": {"method": "r²SCAN", "program": "dft", "energy_above_hull_meV_per_atom": 66, "magnetic_order": "ferromagnetic"}, "notes_on_the_results": {"notes": ["At Sn the calculation gives a contact hyperfine field of −11.3 T, counted as positive along the crystal's net spin moment.", "By Löwdin's projections, Sn's valence shell holds 1.30 s and 3.19 p electrons. These counts move charge from anions to cations, so they compare only between sites with like neighbours, and to about 0.03 electron. In a few test crystals an s electron was worth about +3.6 mm/s of shift, and a p electron −0.4.", "The remaining notes are on the crystal's structure and ground state.", "DFT often gives a metal weak moments that the real one lacks, so this one's may not be real."]}, "run_times": {"this_property": ["r²SCAN single point with electric field gradients, 2 runs (8 atoms, spin-polarised): 21 s (1,024 k-points) and 38 s (2,662 k-points) on 16 vCPUs (AMD EPYC).", "r²SCAN single point (8 atoms, 500 k-points, spin-polarised): 43 s on 4 vCPUs (AMD EPYC).", "Together these used 19 vCPU-minutes."]}}